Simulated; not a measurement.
{"formula": "La2NiMnO6", "space_group": "P2_1/c", "property": "phonon spectrum", "method": {"name": "harmonic phonons by finite displacements in r²SCAN+U", "program": "The DFT code for the forces and phonopy 4.13 for the interpolation, with our own scripts for the force constants and sums", "known_error": "In our tests of r²SCAN on magnetic insulators, mostly with a U, the highest optical frequency at Γ, without any longitudinal shift, was typically 1% from the measured one and at worst 35% (17 crystals), and the entropy, which lacks the spins' part, up to 22% too low (4)."}, "notes": ["The force constants are from frozen waves at 8 distinct wavevectors, on a superlattice that is at least 10 Å across.", "The LO–TO splitting is from Born charges and ε∞ found by perturbation theory with PBEsol+U, on the crystal as relaxed in PBEsol+U, with a U of 3.9 eV on Mn and 6.2 eV on Ni, so the longitudinal modes and the highest frequency are less sure than the rest.", "The sums over the modes are given whether or not the crystal survives to each temperature, and leave out anharmonicity, thermal expansion and the spins' part.", "An instability between the calculated wavevectors could be missed, as could a weak one to a uniform strain.", "The Debye temperature is that of a Debye spectrum with the same mean frequency, and can lie far from the usual one, which rests on the sound waves.", "The dispersion's lines are in the reciprocal axes of the conventional cell, and run from Γ up to the wave that doubles the primitive cell. A point with * is interpolated, which is least sure for the lowest branches, and can make a real mode imaginary. At ζ = 0 the longitudinal modes have their shift for that direction.", "Wavevectors q are in the reciprocal axes of the conventional cell.", "The remaining notes are on the crystal's structure and ground state.", "In our tests on oxides, the gap in r²SCAN with a U missed measured ones by 0.5 eV on average, and was about as often too wide as too narrow.", "r²SCAN+U can choose the wrong magnetic order, or give one to a crystal that really has none."], "values": {"has_imaginary_modes": false, "highest_frequency_cm-1": 678, "optical_frequencies_at_gamma_cm-1": [66, 82, 98, 112, 125, 127, 131, 132, 140, 150, 156, 161, 169, 175, 176, 177, 178, 221, 232, 247, 258, 266, 272, 280, 280, 285, 294, 308, 310, 324, 334, 341, 364, 380, 382, 402, 404, 412, 419, 420, 427, 435, 441, 487, 493, 518, 521, 522, 548, 554, 558, 560, 572, 574, 607, 644, 658], "frequencies_at_zone_boundary_cm-1": {"q = (0, 0, 1/2)": [55, 55, 69, 69, 114, 114, 117, 117, 124, 124, 133, 133, 149, 149, 172, 172, 176, 176, 186, 186, 216, 216, 259, 259, 274, 274, 282, 282, 292, 292, 307, 307, 325, 325, 354, 354, 381, 381, 406, 406, 416, 416, 439, 439, 465, 465, 477, 477, 521, 521, 540, 540, 551, 551, 570, 570, 640, 640, 658, 658], "q = (1/2, 1/2, 1/2)": [77, 77, 82, 82, 96, 96, 120, 120, 123, 123, 133, 133, 176, 176, 182, 182, 206, 206, 223, 223, 246, 246, 255, 255, 265, 265, 274, 274, 298, 298, 319, 319, 334, 334, 349, 349, 367, 367, 378, 378, 422, 422, 432, 432, 490, 490, 494, 494, 521, 521, 553, 553, 556, 556, 574, 574, 611, 611, 640, 640], "q = (0, 1/2, 0)": [79, 79, 90, 90, 107, 107, 119, 119, 127, 127, 135, 135, 176, 176, 190, 190, 203, 203, 209, 209, 219, 219, 251, 251, 268, 268, 280, 280, 290, 290, 316, 316, 330, 330, 347, 347, 388, 388, 407, 407, 414, 414, 427, 427, 463, 463, 489, 489, 522, 522, 531, 531, 556, 556, 559, 559, 648, 648, 661, 661], "q = (1/2, 1/2, 0)": [80, 80, 85, 85, 101, 101, 109, 109, 131, 131, 135, 135, 188, 188, 198, 198, 217, 217, 221, 221, 227, 227, 238, 238, 265, 265, 267, 267, 292, 292, 320, 320, 340, 340, 357, 357, 359, 359, 396, 396, 414, 414, 426, 426, 486, 486, 500, 500, 524, 524, 540, 540, 557, 557, 570, 570, 635, 635, 642, 642], "q = (1/2, 0, 1/2)": [82, 82, 85, 85, 100, 100, 114, 114, 129, 129, 131, 131, 174, 174, 177, 177, 190, 190, 198, 198, 226, 226, 234, 234, 268, 268, 269, 269, 292, 292, 297, 297, 320, 320, 368, 368, 378, 378, 405, 405, 406, 406, 418, 418, 490, 490, 505, 505, 518, 518, 539, 539, 550, 550, 557, 557, 653, 653, 665, 665], "q = (1/2, 0, 0)": [87, 89, 93, 95, 101, 104, 112, 117, 119, 120, 124, 127, 170, 176, 178, 184, 185, 196, 209, 210, 224, 230, 239, 244, 244, 252, 268, 271, 276, 279, 303, 310, 326, 336, 355, 369, 370, 370, 404, 408, 408, 410, 410, 423, 496, 500, 504, 505, 517, 521, 524, 527, 548, 551, 551, 554, 656, 657, 675, 678], "q = (0, 1/2, 1/2)": [92, 92, 94, 94, 101, 101, 107, 107, 125, 125, 132, 132, 183, 183, 191, 191, 203, 203, 208, 208, 237, 237, 252, 252, 261, 261, 266, 266, 301, 301, 304, 304, 327, 327, 356, 356, 381, 381, 408, 408, 412, 412, 428, 428, 476, 476, 484, 484, 516, 516, 523, 523, 550, 550, 559, 559, 652, 652, 675, 675]}, "dispersion_cm-1": {"(ζ, 0, 0)": {"ζ = 0": [0, 0, 0, 66, 82, 98, 112, 125, 127, 131, 132, 140, 150, 156, 163, 175, 177, 177, 178, 202, 221, 232, 247, 258, 266, 272, 280, 280, 294, 308, 310, 313, 326, 339, 341, 364, 380, 384, 402, 404, 413, 419, 426, 435, 441, 484, 487, 493, 518, 521, 522, 548, 554, 560, 565, 572, 607, 644, 652, 658], "ζ = 1/4*": [48, 59, 80, 88, 93, 95, 119, 121, 129, 130, 135, 136, 157, 166, 169, 171, 179, 185, 192, 205, 207, 227, 243, 245, 261, 264, 274, 289, 290, 295, 298, 313, 322, 334, 352, 358, 376, 383, 403, 407, 409, 415, 417, 425, 471, 490, 499, 500, 519, 520, 523, 546, 549, 551, 555, 558, 643, 653, 656, 669], "ζ = 1/2": [87, 89, 93, 95, 101, 104, 112, 117, 119, 120, 124, 127, 170, 176, 178, 184, 185, 196, 209, 210, 224, 230, 239, 244, 244, 252, 268, 271, 276, 279, 303, 310, 326, 336, 355, 369, 370, 370, 404, 408, 408, 410, 410, 423, 496, 500, 504, 505, 517, 521, 524, 527, 548, 551, 551, 554, 656, 657, 675, 678]}, "(0, ζ, 0)": {"ζ = 0": [0, 0, 0, 66, 82, 98, 112, 125, 127, 132, 134, 140, 150, 161, 169, 175, 177, 177, 178, 197, 221, 232, 247, 258, 266, 280, 280, 285, 287, 307, 310, 324, 326, 334, 341, 365, 380, 382, 404, 412, 419, 420, 427, 433, 435, 448, 490, 493, 518, 521, 522, 548, 558, 560, 572, 574, 607, 644, 648, 658], "ζ = 1/4*": [48, 53, 68, 84, 99, 105, 112, 127, 131, 133, 136, 136, 163, 167, 174, 179, 184, 189, 197, 206, 216, 226, 244, 263, 270, 272, 276, 283, 292, 303, 309, 317, 326, 336, 351, 355, 368, 396, 408, 413, 415, 421, 426, 435, 436, 457, 489, 493, 519, 520, 525, 542, 556, 558, 565, 567, 630, 647, 648, 665], "ζ = 1/2": [79, 79, 90, 90, 107, 107, 119, 119, 127, 127, 135, 135, 176, 176, 190, 190, 203, 203, 209, 209, 219, 219, 251, 251, 268, 268, 280, 280, 290, 290, 316, 316, 330, 330, 347, 347, 388, 388, 407, 407, 414, 414, 427, 427, 463, 463, 489, 489, 522, 522, 531, 531, 556, 556, 559, 559, 648, 648, 661, 661]}, "(0, 0, ζ)": {"ζ = 0": [0, 0, 0, 66, 82, 98, 112, 125, 127, 131, 132, 140, 150, 156, 169, 175, 177, 177, 178, 198, 221, 232, 247, 258, 266, 272, 280, 284, 294, 308, 310, 314, 331, 335, 341, 364, 380, 385, 402, 404, 419, 420, 426, 435, 441, 462, 487, 493, 518, 521, 522, 548, 554, 560, 572, 574, 607, 644, 647, 658], "ζ = 1/4*": [34, 37, 59, 74, 86, 97, 114, 125, 129, 131, 133, 135, 154, 157, 162, 170, 173, 177, 180, 203, 217, 227, 252, 256, 268, 271, 280, 286, 290, 306, 307, 316, 319, 332, 350, 357, 379, 387, 397, 410, 416, 420, 437, 440, 441, 467, 484, 486, 521, 521, 526, 549, 553, 554, 569, 573, 623, 645, 649, 661], "ζ = 1/2": [55, 55, 69, 69, 114, 114, 117, 117, 124, 124, 133, 133, 149, 149, 172, 172, 176, 176, 186, 186, 216, 216, 259, 259, 274, 274, 282, 282, 292, 292, 307, 307, 325, 325, 354, 354, 381, 381, 406, 406, 416, 416, 439, 439, 465, 465, 477, 477, 521, 521, 540, 540, 551, 551, 570, 570, 640, 640, 658, 658]}}, "density_of_states": {"bin_width_cm-1": 40, "percent_of_modes": [0, 3, 10, 8, 9, 8, 8, 8, 6, 6, 9, 2, 6, 10, 2, 1, 6]}, "mean_frequency_cm-1": 325, "mean_frequency_by_element_cm-1": {"La": 130, "Ni": 244, "Mn": 348, "O": 400}, "debye_temperature_of_the_mean_frequency_K": 624, "widest_gap_cm-1": 32, "branch_groups": [{"branches": 12, "range_cm-1": [0, 142], "kinetic_energy_percent": {"La": 81, "O": 12}}, {"branches": 44, "range_cm-1": [148, 575], "kinetic_energy_percent": {"O": 70, "Ni": 13, "Mn": 12}}, {"branches": 4, "range_cm-1": [607, 678], "kinetic_energy_percent": {"O": 92}}], "zero_point_energy_meV_per_atom": 60.5, "vibrational_free_energy_meV_per_atom": {"50 K": 60, "100 K": 59, "200 K": 49, "298 K": 31, "600 K": -60, "1000 K": -237}, "vibrational_entropy_J_per_K_mol_atoms": {"50 K": 1.3, "100 K": 5.1, "200 K": 13.6, "298 K": 20.8, "600 K": 36.2, "1000 K": 48.4}, "isochoric_heat_capacity_J_per_K_mol_atoms": {"50 K": 3.1, "100 K": 8.4, "200 K": 16.1, "298 K": 19.9, "600 K": 23.4, "1000 K": 24.4}, "isochoric_specific_heat_at_298_K_J_per_g_K": 0.408, "mean_on_site_force_constant_N_per_m": {"La": 174, "Ni": 227, "Mn": 458, "O": 173}, "rms_displacement_along_one_axis_at_298_K_Å": {"La": 0.071, "Ni": 0.06, "Mn": 0.054, "O": 0.083}, "rms_displacement_along_one_axis_at_0_K_Å": {"La": 0.033, "Ni": 0.037, "Mn": 0.033, "O": 0.057}, "rms_displacement_by_axis_at_298_K_Å": {"La": {"a": 0.07, "b": 0.073, "c": 0.07}, "Ni": {"a": 0.06, "b": 0.06, "c": 0.061}, "Mn": {"a": 0.054, "b": 0.054, "c": 0.055}, "O": {"a": 0.081, "b": 0.086, "c": 0.082}}}, "structure": {"cell": {"a": 5.51, "b": 5.472, "c": 9.492, "beta": 125.33}, "sites": [["La", "4e", 0.2546, 0.0223, 0.7498], ["Ni", "2a", 0, 0, 0], ["Mn", "2d", 0.5, 0, 0.5], ["O", "4e", 0.1911, 0.0081, 0.2585], ["O", "4e", 0.2708, 0.7181, 0.036], ["O", "4e", 0.3199, 0.2324, 0.0362]], "relaxed_in": "r²SCAN+U (U = 2.4 eV on Ni and 1.7 eV on Mn)", "starting_structure": "a calculated one from the Materials Project"}, "ground_state": {"method": "r²SCAN+U", "program": "dft", "energy_above_hull_meV_per_atom": 0, "magnetic_order": "ferromagnetic"}, "notes_on_the_results": {"notes": ["The optical frequencies at Γ are without the shift of the longitudinal modes, which takes none above the highest.", "The zone's boundary is listed only where a wave doubles the cell. The softest mode there has 72% of its kinetic energy on La and 20% on O, and moves the atoms mostly along b.", "The forces are those of its calculated ferromagnetic order at 0 K."]}, "run_times": {"this_property": ["r²SCAN+U single point, 145 runs (spin-polarised): from 25 s (20 atoms, 128 k-points) to 2.9 min (40 atoms, 64 k-points) on 16 vCPUs (AMD EPYC), summing to 4.2 h.", "PBEsol+U single point (20 atoms, 36 k-points, spin-polarised): 21 s on 4 vCPUs (AMD EPYC).", "PBEsol+U single point (20 atoms, 200 k-points, spin-polarised): 19 s on 16 vCPUs (AMD EPYC).", "PBEsol+U relaxation (20 atoms, 36 k-points, spin-polarised, 6 steps): 20 s on 16 vCPUs (AMD EPYC).", "PBEsol+U single point with band energies, 3 runs (20 atoms, 200 k-points, spin-polarised): from 18 s (bands at 10 k-points) to 25 s (bands at 93 k-points) on 16 vCPUs (AMD EPYC), summing to 65 s.", "PBEsol+U DFPT permittivity and Born charges with their ground state (20 atoms, 72 k-points, 384-point k-mesh for the field's response in a reduced basis, spin-polarised): 7.3 min on 16 vCPUs (AMD EPYC).", "phonopy, phonon spectrum and thermal properties from given force constants (20 atoms): 5 s on 4 vCPUs (AMD EPYC).", "phonopy, phonon density of states from given force constants (20 atoms): 3 s on 4 vCPUs (AMD EPYC).", "phonopy, phonon dispersion from given force constants (20 atoms): 1 s on 4 vCPUs (AMD EPYC).", "Together these used 69 vCPU-hours."]}}